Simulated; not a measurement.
{"formula": "YScZr2P4", "space_group": "P2/m", "property": "orbital make-up of the electronic states", "method": {"name": "r²SCAN, with Löwdin's projections of the states", "program": "our DFT code", "known_error": "In our tests on 61 crystals, our DFT code and VASP agreed within 0.05 eV on a centre and 1 point on a share nine times in ten, but another choice of orbitals often changes a share by 10 to 60% of itself, and typically moves a centre by 0.1 eV, or by 0.3 for an early metal's d and 0.7 for a metal's p."}, "notes": ["Our DFT code projects the states on free atoms' orbitals, made orthogonal by Löwdin's method, and our own script averages over energy, so counts and shares are approximate.", "A shell's centre is the mean energy of the middle 80% of its filled states, over all its element's atoms, and its marks are the means around their 10% and 90% points. Its count includes its share of the bonds, so a formally empty shell has one too.", "Energies are from the Fermi level, and states are counted down to −17 eV. A shell may have gaps between its marks, so its centre is a mean and needn't be a level. Weight in a distant band can pull a mark far out, and the centre too.", "Densities of states are of both spins, and are converged to about 5%, except beside narrow peaks and in dips. Those at the Fermi level are averaged over about 0.1 eV, so beside a steep edge they take in its tail.", "The rest of the states lies in shells that aren't named, such as most elements' outer s, or in no orbital, as between the atoms. Most metals' empty p shells aren't projected on, so their neighbours' counts and shares take in part of that weight.", "The d shells of Y and Sc are wide enough to take in part of the neighbours' states, so their weight in the filled states and at the Fermi level can be too high."], "structure": {"cell": {"a": 6.573, "b": 3.797, "c": 6.636, "beta": 109.29}, "sites": [["Y", "1a", 0, 0, 0], ["Sc", "1e", 0.5, 0.5, 0], ["Zr", "1f", 0, 0.5, 0.5], ["Zr", "1g", 0.5, 0, 0.5], ["P", "2m", 0.2547, 0, 0.7451], ["P", "2n", 0.2597, 0.5, 0.2598]], "relaxed_in": "r²SCAN", "starting_structure": "a calculated one from the Alexandria database"}, "values": {"filled_shells": {"Y 4d": {"electrons_per_atom": 2.2, "centre_eV": null, "lower_mark_eV": null, "upper_mark_eV": -1.2}, "Sc 3d": {"electrons_per_atom": 1.8, "centre_eV": -3.07, "lower_mark_eV": null, "upper_mark_eV": -0.7}, "Zr 4d": {"electrons_per_atom": 3.0, "centre_eV": null, "lower_mark_eV": null, "upper_mark_eV": -0.7}, "P 3p": {"electrons_per_atom": 3.9, "centre_eV": -3.57, "lower_mark_eV": -5.1, "upper_mark_eV": -2.1}}, "states_at_the_fermi_level_per_eV_per_atom": 0.4, "mean_states_per_eV_per_atom_in_ranges_from_the_fermi_level": {"−1.5 to 0 eV": 0.19, "−0.3 to 0 eV": 0.33, "0 to 0.3 eV": 0.39, "0 to 1.5 eV": 0.52}, "shares_at_the_fermi_level_percent": {"Zr 4d": 54, "P 3p": 15, "Sc 3d": 14, "Y 4d": 10, "the rest": 6}, "states_at_the_fermi_level_per_eV_per_atom_of_its_element": {"Y 4d": 0.33, "Sc 3d": 0.44, "Zr 4d": 0.85, "P 3p": 0.12}}, "ground_state": {"method": "r²SCAN", "program": "our DFT code", "energy_above_hull_meV_per_atom": 26, "magnetic_order": "none"}, "notes_on_the_results": {"notes": ["Part of Y 4d lies far down, among the s bands, which pull its lower mark down to −10.2 eV, and can pull its centre too, which comes out at −3.92 eV, so neither is given as a value.", "Part of Zr 4d lies far down, among the s bands, which pull its lower mark down to −8.4 eV, and can pull its centre too, which comes out at −3.49 eV, so neither is given as a value.", "Part of Sc 3d lies far down, among the s bands, which pull its lower mark down to −7.7 eV, so that isn't given as a value.", "Within 1.5 eV of the Fermi level the density of states, per eV and atom and averaged over about 0.1 eV, is highest (0.90) at the upper end of that range. Within 1.5 eV of the Fermi level it is lowest (0.10) at −1.30 eV."]}, "run_times": {"this_property": ["Our DFT code, r²SCAN single point with density of states (8 atoms, 324 k-points, 2,057-point k-mesh for the density of states): 25 s on 16 vCPUs (AMD EPYC)."]}}